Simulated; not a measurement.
{"formula": "Mn2FeCr3O8", "space_group": "R-3m", "property": "lattice thermal conductivity", "of": {"temperature_K": 300}, "method": {"name": "the phonons' Boltzmann equation with three-phonon, four-phonon and isotope scattering but none by spins, and wave-like tunnelling between branches, on forces from r²SCAN+U", "program": "The DFT code, phono3py 4.13 and FourPhonon 1.3, with our own scripts for the force constants", "known_error": "In our test of r²SCAN near 300 K on 44 crystals that are bonded in three dimensions, it lay typically 13% above single crystals' measured values and 50% above polycrystals', and one in ten was off by a factor of 2. None of those was a metal or a magnet, or held hydrogen."}, "notes": ["The conductivity is a mean over directions, for the perfect lattice as it is at 0 K, whether or not that survives to this temperature.", "The force constants were fitted to the forces in 46 randomly displaced supercells, with Born charges found by perturbation theory with PBEsol+U, on the crystal as relaxed in that, with a U of 2.8 eV on Cr, 3.5 eV on Fe and 3.9 eV on Mn.", "The strongest bonds set the cubic forces' share, which says little of a loosely held atom.", "The carriers' medians are weighted by the heat that each mode carries, and that of the free path needn't be the product of the other two. These medians follow whichever modes still carry the heat, so more scattering can raise them.", "Branches are counted from the lowest at each wavevector.", "The phonons' mesh has 729 wavevectors, and a listed mode's share of the heat is that of all its equivalent wavevectors together. The modes nearest Γ also stand for the longer waves that the mesh misses, so their shares, and those of the lowest frequencies, depend on the mesh.", "Tunnelling between branches is in the conductivity, and is left out of the shares of the heat and of the medians.", "The grains' walls are taken to scatter every phonon. The values by axis within one grain include tunnelling.", "The crystal is taken as perfectly ordered, and any mixing of its elements on one kind of site, as in a solid solution, would usually lower the conductivity, and greatly if their masses differ widely.", "An element's sites are numbered in the order in which the structure lists them.", "The heat capacity and the diffusivity too are the vibrations' alone.", "Wavevectors q are in the reciprocal axes of the conventional cell.", "The remaining notes are on the crystal's structure and ground state.", "In our tests on oxides, the gap in r²SCAN with a U missed measured ones by 0.5 eV on average, and was about as often too wide as too narrow.", "r²SCAN+U can choose the wrong magnetic order, or give one to a crystal that really has none."], "caution": "The crystal's structure or ground state is in some doubt; see the notes after the results.", "values": {"conductivity_W_per_m_K": 26, "conductivity_by_axis_W_per_m_K": {"a": 26, "b": 26, "c": 26}, "isotopically_pure_conductivity_W_per_m_K": 26, "conductivity_in_100_nm_grains_W_per_m_K": 11, "conductivity_by_axis_within_one_100_nm_grain_W_per_m_K": {"a": 12, "b": 12, "c": 11}, "frequency_below_which_heat_is_carried_in_100_nm_grains_cm-1": {"50%": 105, "90%": 268}, "percent_of_heat_by_the_lowest_three_branches_in_100_nm_grains": 68, "lattice_thermal_diffusivity_mm2_per_s": 9.2, "isochoric_heat_capacity_MJ_per_m3_K": 2.86, "heat_carriers": {"median_free_path_nm": 150, "median_speed_km_per_s": 3.6, "median_lifetime_ps": 38, "percent_of_heat_capacity_that_carries_half_the_heat": 0.73}, "frequency_below_which_heat_is_carried_cm-1": {"50%": 76, "90%": 212}, "percent_of_heat_by_frequency_cm-1": {"0 to 50": 21, "50 to 100": 48, "100 to 150": 17, "150 to 200": 3, "200 to 250": 5, "250 to 300": 3, "over 300": 3}, "percent_of_heat_by_branch": {"1": 24, "2": 35, "3": 26, "4": 1, "5": 1, "6": 1, "7 to 42": 12}, "modes_that_carry_the_most_heat": [{"branch": 3, "at": "q = (1/9, 0, 0)", "equivalent_wavevectors": 6, "frequency_cm-1": 54, "speed_km_per_s": 7.5, "lifetime_ps": 82, "percent_of_heat": 6.8}, {"branch": 2, "at": "q = (1/9, 0, 0)", "equivalent_wavevectors": 6, "frequency_cm-1": 27, "speed_km_per_s": 3.8, "lifetime_ps": 210, "percent_of_heat": 4.5}, {"branch": 2, "at": "q = (1/9, 0, 1/3)", "equivalent_wavevectors": 6, "frequency_cm-1": 42, "speed_km_per_s": 4.1, "lifetime_ps": 140, "percent_of_heat": 3.3}, {"branch": 1, "at": "q = (1/9, 0, 0)", "equivalent_wavevectors": 6, "frequency_cm-1": 25, "speed_km_per_s": 3.6, "lifetime_ps": 160, "percent_of_heat": 3.2}, {"branch": 3, "at": "q = (1/9, 0, 1/3)", "equivalent_wavevectors": 6, "frequency_cm-1": 78, "speed_km_per_s": 7.2, "lifetime_ps": 44, "percent_of_heat": 3.1}, {"branch": 3, "at": "q = (0, 0, 1/3)", "equivalent_wavevectors": 2, "frequency_cm-1": 58, "speed_km_per_s": 7.5, "lifetime_ps": 90, "percent_of_heat": 3.0}, {"branch": 1, "at": "q = (0, 1/9, 1/3)", "equivalent_wavevectors": 6, "frequency_cm-1": 42, "speed_km_per_s": 4.0, "lifetime_ps": 130, "percent_of_heat": 2.8}, {"branch": 3, "at": "q = (0, 1/9, 1/3)", "equivalent_wavevectors": 6, "frequency_cm-1": 73, "speed_km_per_s": 7.0, "lifetime_ps": 38, "percent_of_heat": 2.6}], "heat_capacity_weighted_anharmonic_linewidth_percent_of_frequency": 0.8, "cubic_forces_at_classical_thermal_displacements_percent_of_harmonic": 15, "four_phonon_percent_of_heat_carrying_phonons_scattering": 5, "tunnelling_percent_of_conductivity": 1}, "structure": {"cell": {"a": 5.985, "c": 14.698}, "sites": [["Mn", "6c", 0, 0, 0.376], ["Fe", "3a", 0, 0, 0], ["Cr", "9d", 0.5, 0, 0.5], ["O", "6c", 0, 0, 0.2364], ["O", "18h", 0.1497, 0.8503, 0.0891]], "relaxed_in": "r²SCAN+U (U = 1.7 eV on Mn, 2.5 eV on Fe and 1 eV on Cr)", "starting_structure": "a calculated one from the Materials Project"}, "ground_state": {"method": "r²SCAN+U", "program": "dft", "energy_above_hull_meV_per_atom": 3, "magnetic_order": "antiferromagnetic"}, "notes_on_the_results": {"notes": ["The forces are those of the antiferromagnetic state that was calculated, at 0 K. Its spins then have less symmetry than the crystal, so the fit averages the force constants over their domains, and misses the harmonic forces by 3.9%. Heat that the spins carry is left out, and so is their scattering of phonons. That scattering would lower the lattice's part, above all where the spins are disordered. In our test at 300 K, MnF₂, MnO and MnTe, and NiO and Fe₂O₃ with a U, came out at 0.7 to 1.4 times their measured conductivities, but Cr₂O₃ at 3.4 times.", "The conductivity would be 5% higher without four-phonon scattering, and unchanged in the relaxation-time approximation.", "Our own correction for the longest sound waves, which phono3py's mesh samples poorly, gives 15% of the conductivity.", "By the fitted force constants, the lowest optical mode at Γ is 168 cm⁻¹, with 52% of its kinetic energy on Fe, 34% on Cr and 13% on O; and the lowest mode of the waves that double the cell, at q = (0, 0, 3/2), is 91 cm⁻¹, moving the atoms mostly perpendicular to c, with 49% of its kinetic energy on Cr, 29% on O (20% on O2) and 22% on Mn. A mode can be low because its atoms are heavy, so these shares needn't show which atom is held most loosely.", "A separate calculation of its harmonic spectrum, by frozen waves, found no imaginary mode at its own wavevectors.", "The remaining notes are on the crystal's structure and ground state.", "In rougher runs, whose k-points may differ, another magnetic order lies only 2.1 meV per Mn or Fe or Cr atom above the one that is given, and has a gap in r²SCAN+U that is about 0.3 eV narrower.", "In its magnetic order, a distortion strains the crystal by up to 0.4% and shifts atoms by up to 0.02 Å, which is averaged out in the structure that is given."]}, "run_times": {"this_property": ["Drawing of randomly displaced supercells: 2 s on 4 vCPUs (AMD EPYC).", "r²SCAN+U single point, 27 runs (spin-polarised): from 15 s (84 atoms, 2 k-points) to 2.1 min (140 atoms, 4 k-points) on 16 vCPUs, summing to 28 min.", "r²SCAN+U single point, 5 runs (spin-polarised): from 4 s (140 atoms, 2 k-points) to 6 s (140 atoms, 6 k-points) on one H100 GPU, summing to 25 s.", "r²SCAN+U single point, 18 runs (spin-polarised): from 33 s (84 atoms, 2 k-points) to 6.7 min (140 atoms, 6 k-points) on 4 vCPUs, summing to 36 min.", "PBEsol+U single point, 2 runs (28 atoms, spin-polarised): 20 s (32 k-points) and 1.7 min (147 k-points) on 4 vCPUs.", "PBEsol+U relaxation (28 atoms, 32 k-points, spin-polarised, 5 steps): 32 s on 4 vCPUs (AMD EPYC 9R45).", "PBEsol+U single point with band energies (28 atoms, 147 k-points, bands at 87 k-points, spin-polarised): 68 s on 16 vCPUs (AMD EPYC).", "PBEsol+U single point with band energies, 2 runs (28 atoms, 147 k-points, spin-polarised): 65 s (bands at 11 k-points) and 91 s (bands at 15 k-points) on 4 vCPUs (AMD EPYC).", "PBEsol+U DFPT permittivity and Born charges with their ground state (28 atoms, 63 k-points, further k-points of its own for the field's response, spin-polarised): 91 s on 16 vCPUs (AMD EPYC).", "phono3py and FourPhonon, phonon Boltzmann transport with three-phonon scattering and randomly sampled four-phonon processes, after a fit of force constants to given forces (14 atoms, 729 three-phonon q-points): 5.7 min on 16 vCPUs (AMD EPYC).", "Together these used 12 vCPU-hours and 25 s of an H100."]}}